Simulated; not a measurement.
{"conductor": "TiSi2 (C54)", "space_group": "Fddd", "boundary": "(011) twin boundary", "disorientation_deg": 88, "guest": "Al in place of Ti", "series": ["The resistance that guests add to the (011) twin boundary of TiSi2 (C54)", "The resistance that Al adds to conductors' grain boundaries"], "method": "Landauer transmission at zero bias between two semi-infinite perfect crystals, from plane-wave PAW DFT in our DFT code, in r²SCAN, PBEsol and LAK (the meta-GGA of Lebeda, Aschebrock and Kümmel), all on one structure. The junction's potential comes from a slab of 98 atoms, with about 15 Å or more of each crystal, k-points that span 38 Å or more, a Gaussian smearing of 0.1 eV and no search for lower electronic states. Each crystal's potential comes from a bulk run of its own. The plane waves fade out smoothly around 360 eV in r²SCAN, 330 eV in PBEsol and 570 eV in LAK. The conductance per area, G, is averaged over the electrons' energies at 300 K, with the atoms at rest, and is summed over 1,440 inequivalent k-points in r²SCAN, which the program refined. With G₁ and G₂ the perfect crystals' ballistic conductances, the specific resistance is 1/G − (1/G₁ + 1/G₂)/2, a formula that takes the arriving electrons' directions to be randomised. 1 fΩ m² is 10⁻¹⁵ Ω m². Those sizes and methods are of the cell with 3.53 guests per nm². The clean boundary has the same cutoffs, in its own repeat.", "structure_found_by": "The clean boundary is flat, ordered and at 0 K. 1,394 trials on interatomic potentials, ranked by the learned potential PET-MAD, proposed its forms, at the crystal's own composition. r²SCAN relaxed the best in a periodic bicrystal, whose boundaries are about 12 Å apart, and this is the lowest that ended soundly, or the simplest that ties with it. It was then set between two perfect crystals at r²SCAN's lattice, which were held at the offset of that bicrystal's grains, and r²SCAN relaxed the 19 Å between them again, in a slab with about 7 Å or more of each. At 0.88 guests per nm², a learned potential proposed the guest's sites, r²SCAN relaxed 2 of them, and the lowest sound one was taken. Each denser cell starts from that site in a smaller repeat, with no new search, so it needn't be the lowest form at its coverage, and whether it would form wasn't calculated. Every cell was relaxed as a bicrystal with guests at one of its two boundaries, whose grains could part and slide, and then between perfect crystals as the clean one was. The guests are an ordered array, and not a random one. The dilute guest had no moment over 0.1 μB, so no cell has spin.", "tests": "On 15 ordered grain boundaries in 11 conductors, 25 Å of each crystal in the slab changed the resistance by at most 0.5%. Relaxing a region about 10 Å thicker around each of those boundaries changed its resistance by at most 2%. As a second code, SIESTA with TBtrans repeated 200 of our smaller ordered boundaries in PBEsol, on the same structures and by the same formula. Of those, 95 had a guest, and 183 were drawn at random. It gave no result on 2 more. Our DFT code's whole resistance differed from SIESTA's by a median 1.3%, and by at most 20%. In seven null tests, in which the guest was the host's own atom in a shaken supercell, the resistance came within 1.5% of the clean boundary's, and our margin for a real change is twice that. Without the refined run, what the guests add in the main method moved by a median 0.2% of the clean boundary's resistance, and by at most 3%, in 51 cells of 19 cases. A null test at copper's coherent twin was then 3.6% off, so without that run the margin is 7% at a boundary that reflects under a tenth.", "lab_check": "We found no usable measurement of what a known amount of an impurity adds to a boundary's resistance. On elemental metals' clean boundaries this method missed its lab check, as in earlier studies, since real polycrystals resisted up to several times as much.", "the_dilute_site": {"about": "In r²SCAN, PBEsol and RPBE, on r²SCAN's structures, scaled to each method's lattice, at a fixed length and at 0 K. A negative energy favours the boundary over the guest's lowest such site in the bulk. In 20 tests, twice the area moved such an energy by about 0.04 eV on average (3 to 6% of the mean size), and by 0.2 eV at most. The lab check above isn't of these energies.", "sort": "in place of Ti", "distance_from_the_boundary's_plane_A": 0.0}, "by_coverage": [{"guests_per_nm2": 0.88, "guests'_spacing_along_their_rows_and_between_those_A": [11.2, 10.1], "doubts": ["Some of these results are doubtful; see the notes after them."], "results": {"r²SCAN": {"specific_resistance_fOhm_m2": 1.07, "conductance_per_fOhm_m2": 0.3703, "perfect_crystal's_ballistic_conductance_per_fOhm_m2": 0.612, "percent_of_channels_reflected": 39.5, "program's_estimate_of_the_k_sum's_error_in_the_conductance_percent": 0.7}, "PBEsol": {"specific_resistance_fOhm_m2": 1.04, "conductance_per_fOhm_m2": 0.3734, "perfect_crystal's_ballistic_conductance_per_fOhm_m2": 0.611, "percent_of_channels_reflected": 38.9, "program's_estimate_of_the_k_sum's_error_in_the_conductance_percent": 0.7}, "LAK": {"specific_resistance_fOhm_m2": 1.05, "conductance_per_fOhm_m2": 0.3739, "perfect_crystal's_ballistic_conductance_per_fOhm_m2": 0.615, "percent_of_channels_reflected": 39.2, "program's_estimate_of_the_k_sum's_error_in_the_conductance_percent": 0.8}}, "clean_boundary's_specific_resistance_fOhm_m2": {"r²SCAN": 0.827, "PBEsol": 0.783, "LAK": 0.814}, "added_resistance_fOhm_m2": {"r²SCAN": 0.239, "PBEsol": 0.259, "LAK": 0.235}, "added_as_percent_of_the_clean": {"r²SCAN": 29, "PBEsol": 33, "LAK": 29}, "agreement": "All 3 methods with a value have it raise the resistance, by 29% to 33%.", "in_r²SCAN": {"guest's_neighbours_within_1.25_times_its_shortest_bonds_A": {"Si": [2.7, 2.7, 2.72, 2.72, 2.79, 2.79, 2.81, 2.81, 2.87, 2.87], "Ti": [2.99, 3.24, 3.24]}, "widening_over_the_clean_boundary_A": 0.01, "grains'_slide_from_the_start_A": 0.0, "largest_change_in_a_distance_under_3.5_A_from_the_start_A": 0.0, "guest's_Bader_charge_e": 1.64}, "notes_on_the_results": {"doubts": ["In r²SCAN and PBEsol and LAK this cell or the clean one lacks the second, refined self-consistent run, so their difference is less sure."]}}, {"guests_per_nm2": 3.53, "guests'_spacing_along_their_rows_and_between_those_A": [4.8, 5.9], "doubts": ["Some of these results are doubtful; see the notes after them."], "results": {"r²SCAN": {"specific_resistance_fOhm_m2": 1.98, "conductance_per_fOhm_m2": 0.2763, "perfect_crystal's_ballistic_conductance_per_fOhm_m2": 0.612, "percent_of_channels_reflected": 54.8, "program's_estimate_of_the_k_sum's_error_in_the_conductance_percent": 0.7}, "PBEsol": {"specific_resistance_fOhm_m2": 1.98, "conductance_per_fOhm_m2": 0.2765, "perfect_crystal's_ballistic_conductance_per_fOhm_m2": 0.611, "percent_of_channels_reflected": 54.8, "program's_estimate_of_the_k_sum's_error_in_the_conductance_percent": 0.7}, "LAK": {"specific_resistance_fOhm_m2": 1.93, "conductance_per_fOhm_m2": 0.2816, "perfect_crystal's_ballistic_conductance_per_fOhm_m2": 0.616, "percent_of_channels_reflected": 54.3, "program's_estimate_of_the_k_sum's_error_in_the_conductance_percent": 0.7}}, "clean_boundary's_specific_resistance_fOhm_m2": {"r²SCAN": 0.827, "PBEsol": 0.783, "LAK": 0.814}, "added_resistance_fOhm_m2": {"r²SCAN": 1.16, "PBEsol": 1.2, "LAK": 1.11}, "added_as_percent_of_the_clean": {"r²SCAN": 140, "PBEsol": 153, "LAK": 137}, "agreement": "All 3 methods with a value have it raise the resistance, by 137% to 153%.", "in_r²SCAN": {"guest's_neighbours_within_1.25_times_its_shortest_bonds_A": {"Si": [2.68, 2.68, 2.75, 2.75, 2.75, 2.75, 2.79, 2.79, 2.8, 2.8], "Ti": [3.08, 3.23, 3.23]}, "widening_over_the_clean_boundary_A": 0.01, "grains'_slide_from_the_start_A": 0.0, "largest_change_in_a_distance_under_3.5_A_from_the_start_A": 0.1, "guest's_Bader_charge_e": 1.74}, "notes_on_the_results": {"doubts": ["In r²SCAN and PBEsol and LAK this cell or the clean one lacks the second, refined self-consistent run, so their difference is less sure."]}}], "the_boundary": {"about": "In r²SCAN, for the clean boundary in the periodic bicrystal. A bond joins unlike atoms within 3.47 Å. An atom is disturbed if its neighbours lie, as a root mean square, over a tenth of the shortest bond from their places in either grain.", "lattice_constants_A": [4.779, 8.228, 8.521], "energy_J_m2": 0.273, "excess_volume_A3_per_A2": 0.12, "repeat's_area_A2": 28.3, "the_boundary's_plane_is": "a mirror", "disturbed_atoms_per_nm2": 35.3, "net_bonds_missing_per_nm2": 0.0, "shortest_distances_A": {"bicrystal": {"Si–Si": 2.31, "Si–Ti": 2.48, "Ti–Ti": 3.18}, "bulk": {"Si–Si": 2.52, "Si–Ti": 2.55, "Ti–Ti": 3.19}}}, "structure_at_3.53_guests_per_nm2": {"guest's_place_among_the_atoms_between_counted_from_0": 19, "repeat_in_the_plane_A": [[4.7789, 0.0, 0.0], [0.0, 5.9227, 0.0]], "lower_crystal": {"fills_the_heights_below_A": 2.531, "vectors_A": [[-4.7789, 0.0, 0.0], [0.0, -5.9227, 0.0], [2.3894, 2.8576, 2.9596]], "atoms_A": [["Ti", 4.184, 1.48, 5.971], ["Ti", 2.989, 1.584, 3.012], ["Si", 1.794, 0.759, -0.91], ["Si", 1.794, 2.617, 1.014], ["Si", 2.989, -0.345, 1.014], ["Si", 2.989, 3.513, 5.009]]}, "atoms_between_A": [["Ti", 1.793, 4.545, 3.014], ["Ti", 2.991, 1.582, 3.012], ["Si", 4.186, 5.473, 3.974], ["Si", 0.598, 2.511, 3.972], ["Si", 2.996, 3.51, 5.005], ["Si", 1.792, 0.55, 5.006], ["Ti", 0.606, 4.437, 5.966], ["Ti", 4.187, 1.48, 5.978], ["Si", 2.994, 5.354, 6.912], ["Si", 1.8, 2.399, 6.929], ["Si", 4.194, 3.413, 7.963], ["Si", 0.61, 0.454, 7.965], ["Ti", 1.793, 4.323, 8.915], ["Ti", 2.997, 1.375, 8.945], ["Si", 4.193, 5.193, 9.85], ["Si", 0.601, 2.292, 9.933], ["Si", 1.756, 0.228, 10.752], ["Si", 3.033, 3.29, 10.808], ["Ti", 0.647, 4.172, 11.95], ["Al", 4.139, 1.043, 11.95], ["Si", 3.032, 3.29, 13.092], ["Si", 1.756, 0.228, 13.148], ["Si", 0.6, 2.292, 13.968], ["Si", 4.193, 5.193, 14.05], ["Ti", 2.996, 1.375, 14.956], ["Ti", 1.792, 4.323, 14.986], ["Si", 0.609, 0.454, 15.936], ["Si", 4.193, 3.413, 15.938], ["Si", 1.8, 2.399, 16.972], ["Si", 2.994, 5.354, 16.989], ["Ti", 4.187, 1.48, 17.923], ["Ti", 0.606, 4.437, 17.935], ["Si", 2.996, 3.51, 18.895], ["Si", 1.791, 0.55, 18.894], ["Si", 4.185, 5.473, 19.926], ["Si", 0.598, 2.511, 19.928], ["Ti", 2.99, 1.582, 20.888], ["Ti", 1.793, 4.545, 20.886]], "upper_crystal": {"fills_the_heights_above_A": 21.37, "vectors_A": [[4.7789, 0.0, 0.0], [0.0, 5.9227, 0.0], [-2.3894, -2.8576, 2.9596]], "atoms_A": [["Ti", 0.599, 4.442, 17.929], ["Ti", 1.794, 4.338, 14.97], ["Si", 2.988, 5.163, 11.048], ["Si", 2.988, 3.305, 12.972], ["Si", 1.794, 6.267, 12.972], ["Si", 1.794, 2.409, 16.967]]}}, "run_times": ["r²SCAN relaxation between two leads, in our DFT code (66 atoms): 9 s on one H200.", "r²SCAN relaxation of a bicrystal and its third vector, in our DFT code (192 atoms): 270 s on 32 vCPUs (Intel Xeon).", "r²SCAN relaxation of a bicrystal and its third vector, in our DFT code (192 atoms): 12 s on one H200.", "r²SCAN relaxation between two leads, in our DFT code (264 atoms): 21 s on one H100.", "r²SCAN transmission in our DFT code, 2 runs (98 to 392 atoms): 113 to 470 s each on one H100.", "PBEsol transmission in our DFT code, 2 runs (98 to 392 atoms): 110 to 497 s each on one H100.", "LAK transmission in our DFT code, 2 runs (98 to 392 atoms): 130 to 751 s each on one H100.", "r²SCAN transmission in our DFT code (98 atoms): 1,299 s on 32 vCPUs (Intel Xeon).", "PBEsol transmission in our DFT code (98 atoms): 476 s on 32 vCPUs (Intel Xeon).", "LAK transmission in our DFT code (98 atoms): 1,517 s on 32 vCPUs (Intel Xeon).", "r²SCAN relaxation of a bicrystal and its third vector, in our DFT code, 2 runs (48 atoms): 20 to 40 s each on 16 vCPUs (AMD EPYC).", "r²SCAN relaxation between two leads, in our DFT code (66 atoms): 141 s on 32 vCPUs (Intel Xeon)."]}